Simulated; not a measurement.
{"formula": "NiSO4·H2O", "space_group": "C2/c", "property": "relaxed structure and ground state", "method": {"name": "HSEsol", "program": "dft", "in_general": "The crystal is relaxed with density functional theory in a plane-wave PAW code, using HSEsol, a hybrid of PBEsol with a quarter of exact exchange at short range, with spin. DFT starts from a learned potential's guess (PET-MAD or PET-OMat) where that lies near the starting structure, and from the starting structure too where the guess goes far. A few collinear magnetic orders are tried wherever a moment survives, and the relaxation keeps the starting symmetry unless such an order lowers it. All this is at 0 K, for perfectly ordered crystals, without zero-point energy, spin–orbit coupling, a Hubbard U or long-range dispersion forces. Here r²SCAN relaxes each crystal first and searches its magnetic orders. HSEsol then relaxes it again on a coarser k-mesh, and its energy is corrected to the usual mesh by the change that r²SCAN shows between the two. In HSE06, where we tested it, that leaves an error of about 2 meV per atom in an insulator, and up to 20 in a metal. Where both functionals give a crystal no moments and a gap of over 0.15 eV, and r²SCAN shows that the coarser mesh displaces its structure, that is corrected in the same way.", "caveats": ["Elemental Ni's magnetic order and energy are in doubt, since its d orbitals have several states. In our tests in HSE06, a ferromagnet of lower symmetry lay 0.05 eV per atom below the cubic one that was compared.", "HSEsol keeps HSE06's screening length, which HSE06's authors chose partly by its agreement with 13 solids' measured band gaps, and this crystal may have been among them."]}, "notes": ["Elemental Ni's magnetic order and energy are in doubt, since its d orbitals have several states. In our tests in HSE06, a ferromagnet of lower symmetry lay 0.05 eV per atom below the cubic one that was compared."], "structure": {"cell": {"a": 6.652, "b": 7.683, "c": 7.348, "beta": 116.63}, "sites": [["Ni", "4c", 0.25, 0.25, 0], ["H", "8f", 0.0897, 0.0481, 0.7039], ["S", "4e", 0, 0.4133, 0.25], ["O", "4e", 0, 0.8766, 0.25], ["O", "8f", 0.0171, 0.3054, 0.0945], ["O", "8f", 0.2025, 0.4748, 0.8425]], "relaxed_in": "HSEsol", "starting_structure": "a measured one from the Crystallography Open Database", "before_relaxation": {"space_group": "C2/c", "cell": {"a": 6.804, "b": 7.618, "c": 7.399, "beta": 117.01}, "sites": [["Ni", "4c", 0.25, 0.25, 0], ["H", "8f", 0.065, 0.055, 0.706], ["S", "4e", 0, 0.4076, 0.25], ["O", "4e", 0, 0.8806, 0.25], ["O", "8f", 0.0178, 0.2977, 0.0953], ["O", "8f", 0.1995, 0.4789, 0.8445]]}}, "values": {"volume_Å3_per_atom": 9.33, "density_g_per_cm3": 3.42, "formation_energy_eV_per_atom": -1.465, "band_gap_eV": 5.58, "least_direct_gap_eV": 5.59, "magnetic_order": "antiferromagnetic", "net_spin_moment_μB_per_formula_unit": 0.0, "largest_atomic_spin_moment_μB": 1.73}, "measured": ["Measured at 113 K: a = 6.804 Å, b = 7.618 Å, c = 7.399 Å and β = 117.01° (Talla et al., American Mineralogist 105, 1472, 2020; COD 9017870). The relaxed volume is 1.8% smaller. In the measured cell, the relaxed fractional coordinates put every atom but H within 0.06 Å of its measured place, and every H within 0.19 Å. A measured place of H is often rough, above all where it was found with X-rays, which hardly see H and put it too near the atom that it is bonded to."], "notes_on_the_results": {"notes": ["Relaxed NiSO₄·H₂O: space group C2/c, 18 atoms in the primitive cell, 9.33 Å³ per atom, 3.42 g/cm³", "Neighbours: Ni has 6 O (2 at 2.01, 2 at 2.02 and 2 at 2.08 Å) [NiO₆ octahedron, angles 86 to 94°]. H has 1 O at 0.99 Å, and faces 1 O at 1.66 Å (O–H···O 161°). S has 4 O (2 at 1.46 and 2 at 1.48 Å). O1 has 2 H at 0.99 Å (109° apart) and 2 Ni at 2.08 Å (Ni–O–Ni 124°). O2 has 1 S at 1.46 Å and 1 Ni at 2.01 Å (S–O–Ni 137°). O3 has 1 S at 1.48 Å and 1 Ni at 2.02 Å (S–O–Ni 129°). The shortest Ni–Ni distance is 3.69 Å.", "DFT ends in this structure both from the starting structure and from a learned potential's guess. Those two relaxations were in r²SCAN, from whose result HSEsol went on.", "Formation energy: −1.465 eV per atom, from ferromagnetic fcc Ni (space group Fm-3m), H₂ molecules, orthorhombic S₈ (space group Fddd) and O₂ molecules.", "Magnetism: antiferromagnetic, with no net moment. Spins are opposed in all of the Ni–Ni pairs at 3.69 Å and in all at 5.08 Å. The spins form alternating (100) layers, 3.0 Å apart. The moments within atomic spheres, whose radii are about 0.4 of each atom's shortest bond and so grow with it, are Ni ±1.73 μB. r²SCAN searched the magnetic orders from ten collinear starts, and its best with opposed spins was then relaxed in HSEsol, as were parallel spins. In HSEsol it lies 2.7 meV per Ni below them. In r²SCAN itself, the best order with opposed spins lies 4.6 meV per Ni below parallel spins.", "r²SCAN had relaxed the crystal to 9.49 Å³ per atom.", "Band gap (HSEsol): 5.58 eV, indirect. The least direct gap is 5.59 eV. That is in the zone of the magnetic cell, which is twice as large as the crystal's primitive cell and folds its bands. On this structure r²SCAN's gap is 3.29 eV, and its least direct gap is 3.30 eV."]}, "run_times": {"this_calculation": ["r²SCAN single point, 11 runs: from 5 s (18 atoms, 36 k-points, light settings) to 16 s (36 atoms, 12 k-points, spin-polarised) on 4 vCPUs, summing to 98 s.", "r²SCAN single point, 11 runs (spin-polarised): from 5 s (36 atoms, 24 k-points, light settings) to 21 s (18 atoms, 243 k-points) on 16 vCPUs, summing to 1.8 min.", "r²SCAN relaxation, 2 runs (18 atoms, spin-polarised): 10 s (63 k-points, 7 steps) and 11 s (36 k-points, 9 steps) on 16 vCPUs (AMD EPYC).", "HSEsol single point, 4 runs (spin-polarised): from 76 s (18 atoms, 24 k-points) to 4.4 min (36 atoms, 12 k-points) on 16 vCPUs, summing to 10 min.", "PBEsol+U single point, 2 runs (spin-polarised): 7 s (18 atoms, 18 k-points) and 10 s (36 atoms, 8 k-points) on 4 vCPUs (Intel Xeon).", "HSEsol relaxation, 2 runs (spin-polarised, 6 steps): 7.0 min (18 atoms, 24 k-points) and 23 min (36 atoms, 12 k-points) on 16 vCPUs.", "r²SCAN single point with band energies, 2 runs (36 atoms, 120 k-points, spin-polarised): 34 s (bands at 56 k-points) and 48 s (bands at 89 k-points) on 16 vCPUs.", "HSEsol single point with band energies (36 atoms, 20 k-points, bands at 5 k-points, spin-polarised): 6.5 min on 16 vCPUs (AMD EPYC).", "Together these used 13 vCPU-hours."]}}